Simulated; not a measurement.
{"fragment": "SiH3CH3", "formula": "SiCH6", "covered_by": "(EtCp)*, 3 in the cell, or 1.9 a nm²", "abbreviations": {"EtCp": "ethylcyclopentadienyl, C7H9"}, "face": "CoSi(100)", "about": "Part of a network of reactions for the thermal atomic layer deposition of CoSi on itself. The slab was cut from the crystal at rev-vdW-DF2's lattice (a = 4.419 Å), and is 7.5 Å thick, with its lowest 50% of atoms held and Co and Si outermost. In rev-vdW-DF2 it had the lowest surface energy, by only 1 to 3%, of 29 endings of 6 low-index faces that aren't polar, each in its smallest cell, at chemical potentials midway between those of the film's equilibria with its two neighbouring solids. In rev-vdW-DF2's tests of this slab with Cl, CO and an adatom, a finer k-mesh than the energies' moved an energy of adsorption by up to 0.008 eV (0.5%), a wider cell (where the site was the same) by 0.005 eV (0.3%), and more held layers by 0.01 eV (0.7%), where the percentages are of those energies' mean size. The clean slab has no moment in rev-vdW-DF2, but r²SCAN+rVV10 has a magnetic state that is 20 meV an atom lower, which isn't used.", "method": "Plane-wave PAW DFT in our DFT code. rev-vdW-DF2 made the structures and vibrations, from starts that learned potentials proposed, and r²SCAN+rVV10, optB88-vdW and RPBE are single points on those structures. optB88-vdW is close kin to rev-vdW-DF2, so their agreement shows little. RPBE has no dispersion, so it binds large fragments too weakly, to the slab and to each other. A star marks what is adsorbed. Energies are electronic, with no zero-point energy unless they say so. PET-MAD ran with D3 dispersion. The slab is Co64Si64, with its lowest 64 atoms held, in a cell of 1.56 nm² by 27.5 Å, with a dipole correction. Its k-mesh is 2×2 shifted for structures and 2×2 shifted for energies, which are extrapolated from a Gaussian smearing of 0.2 eV. Each energy had a search for lower electronic states. rev-vdW-DF2's also tested for a magnet, and the other methods have spin only where it found one. In a bond or a structure the slab's atoms are marked (s) and the layer's (l), and z is from the slab's highest atom under the layer alone. Atoms count as bonded within 1.22 times the sum of their covalent radii plus 0.1 Å, and hollows of different stacking aren't told apart. Wavenumbers are with the slab held still, so by the reduced mass the stretch of a bond to one of its atoms is too low, by up to about half where that atom is much the lighter. The layer is held still too, so the stretch of a heavy atom's bond to one of its light atoms can be several times too low. The layer's copies are spectators, and whatever the equation names is added to them. Every structure has that same count, which stay whole on the slab but are arranged anew, and its energy is taken against the layer alone, as its own search arranged it, which needn't be the lowest way. What is added can squeeze the spectators into the rest of a small cell, which can cost more than on a wide face at this coverage. Only a metal atom that is added, bare or in a complex, may bond to spectators, and not if one of its ligands is their like. Any other bond to one counts as another species, and so as another step. Whether such a layer would form, or last at a process's temperature, isn't tested here.", "the_layer_alone_in_rev-vdW-DF2": {"copies_by_their_bonds": {"C to 1 Co (×2); C to 1 Si": 3}}, "known_errors": ["Against 9 binding energies of H, O and small molecules on Ru, Rh and Ir, derived from measurements, the mean absolute error was 0.33 eV (29% of the mean size) in rev-vdW-DF2, 0.49 (43%) in r²SCAN+rVV10, 0.33 (29%) in optB88-vdW and 0.29 (25%) in RPBE. In rev-vdW-DF2, all of them were too strong. RPBE's error is mostly that of NH₃ and two alkanes, which it binds too weakly or not at all. In rev-vdW-DF2, 7 differences between them of over 0.2 eV (0.61 on average) were 25% off, and 100% had the right sign. So rev-vdW-DF2 missed our pass mark (0.2 eV and 25%, with differences under 50% off and 85% right in sign). Trends between faces are barely tested. No measured case had a halogen, a precursor or a large ligand, or was on Mo or a compound.", "That check is of clean faces. Among spectators only two values were checked, water's binding among O on Ru and CO's barrier to burning among O on Rh (with 0.44 of a layer, against the measured 0.5), and the mean absolute error was 0.18 eV (20% of the mean size) in rev-vdW-DF2, 0.33 (37%) in r²SCAN+rVV10, 0.18 (21%) in optB88-vdW and 0.27 (30%) in RPBE. These are too few for a pass.", "A lower arrangement may exist. A fragment that is no step's reactant has seldom had such a start.", "Of 161 random states and tops on covered faces, a search twice as long from another seed found one lower by over 0.1 eV for 29 (18%), by 1.12 eV at most, and only a higher one for 25. It found one for 1 of the 2 that had none.", "In 14 random cases with no spin in the narrower cells, VASP's r²SCAN+rVV10 gave the saddles' heights over their two ends within 0.008 eV of this program's on average (1.0% of their mean size), and 0.04 eV at worst."], "search": "The learned potential PET-MAD relaxed 56 starts, and then 32 changes to the lowest. The starts brought the free molecule down onto the layer or into a hole in it, or took its poses from the clean face, so a lower form may lie behind a barrier. Some were set aside, as it broke up (10 starts). Another learned potential relaxed the lowest again. DFT relaxed 5 of the proposed structures.", "reaction": "SiH3CH3(g) → SiH3CH3*", "its_energy_eV": {"covered": {"rev-vdW-DF2": -1.16, "r²SCAN+rVV10": -1.35, "optB88-vdW": -1.15, "RPBE": -0.25, "range": "1.10 eV, 113% of their mean size (0.20 eV without RPBE)", "signs": "agree"}, "clean": {"rev-vdW-DF2": -1.22, "r²SCAN+rVV10": -1.47, "optB88-vdW": -1.11, "RPBE": -0.52}}, "rise_from_the_clean_face_eV": {"rev-vdW-DF2": 0.06, "r²SCAN+rVV10": 0.13, "optB88-vdW": -0.03, "RPBE": 0.27, "range": "0.30 eV, 245% of their mean size (0.16 eV without RPBE)", "signs": "too near zero to tell"}, "entrance": "PET-MAD pressed the molecule through the layer onto the slab and lifted it off in several ways, and DFT relaxed only the highest point of the lowest one or two, with the height of its centre held and springs that keep its bonds from stretching far, which can raise it. A point whose layer then moved by over 0.8 Å is passed over, so the easiest way in may be lower. It lay 6.1 Å from the slab, and at -0.12 eV against the free molecule in rev-vdW-DF2. So no clear barrier over the gas was seen, but the potential may hide one further in. The layer moved by up to 0.3 Å in that relaxation, so a point further in may lie higher.", "in_rev-vdW-DF2": {"bonded": "Si to 1 Co and 1 Si; H to 1 Co", "bonded_on_the_clean_face": "Si to 1 Co and 1 Si; H to 1 Si; H to 1 Co", "bonds_to_the_slab_Å": {"Si5–Co(s)": [2.3], "Si5–Si(s)": [2.74], "H6–Co(s)": [1.5]}, "own_bonds_Å": {"C1–H2": 1.1, "C1–H3": 1.1, "C1–H4": 1.1, "C1–Si5": 1.89, "Si5–H6": 1.84, "Si5–H7": 1.51, "Si5–H8": 1.54}, "bader_charge_e": -0.07, "bader_charges_e": {"C1": -0.7, "H2": 0.01, "H3": 0.01, "H4": 0.01, "Si5": 2.18, "H6": -0.29, "H7": -0.66, "H8": -0.64}, "work_function_eV": {"the_layer_alone": 4.06, "with_it": 4.13}, "wavenumbers_cm-1": "55 83 136 168 181 246 400 460 576 660 700 817 857 869 929 1222 1396 1403 1887 1912 2075 2922 2997 3012", "to_the_nearest_spectators_Å": ["H8–H(l) 2.20", "H8–H(l) 2.25", "H6–H(l) 2.28"], "structure_Å": "C1 0.00 0.00 3.00; H2 -0.79 -0.47 2.40; H3 0.07 -0.51 3.97; H4 -0.29 1.05 3.17; Si5 1.66 -0.06 2.10; H6 1.73 1.60 1.29; H7 2.72 0.45 3.03; H8 2.02 -1.55 2.08; Si(s) 2.61 -1.29 -0.16; Co(s) 1.65 0.85 -0.02; H(l) 3.40 -3.26 2.04; H(l) 1.65 -3.76 2.00; H(l) 3.39 2.97 2.04"}, "notes": ["Some of the clean face's values are from a cell of another width."], "doubts": ["Some of these results are doubtful; see the notes after them."], "notes_on_the_results": {"doubts": ["On PET-MAD 10 of 56 starts of SiH3CH3* broke up, so it may split where it reaches the slab, as most of those starts put it in a ready hole in the layer. Its state is only the lowest that stayed whole.", "On PET-MAD 10 of 40 starts of SiH3CH3* on the clean face broke up, so it may split as it lands. Its state is only the lowest that stayed whole."]}, "run_times": ["a search for a fragment's layers with the learned potential PET-MAD (288 atoms): 15,707 s on 16 vCPUs (AMD EPYC).", "anneals by molecular dynamics, and relaxations with a learned potential, and not DFT (176 atoms): 137 s on one shared H100.", "relaxations with a learned potential, and not DFT, 2 runs (176 to 184 atoms): 2 s each on one shared H100.", "rev-vdW-DF2 relaxation of a slab in our DFT code, 9 runs (176 to 184 atoms): 297 to 671 s each on 16 vCPUs (AMD EPYC, Intel Xeon).", "rev-vdW-DF2 single point on a slab in our DFT code, with a search for lower electronic states, 6 runs (176 to 184 atoms): 63 to 3,667 s each on 16 vCPUs (AMD EPYC, Intel Xeon).", "a search for a fragment's poses with the learned potential PET-MAD (136 atoms): 539 s on 16 vCPUs (Intel Xeon).", "a search for a fragment's poses among spectators with the learned potential PET-MAD (184 atoms): 1,992 s on 16 vCPUs (Intel Xeon).", "r²SCAN+rVV10 single point on a slab in our DFT code, with a search for lower electronic states, 4 runs (176 to 184 atoms): 279 to 1,221 s each on 16 vCPUs (AMD EPYC, Intel Xeon).", "optB88-vdW single point on a slab in our DFT code, with a search for lower electronic states, 4 runs (176 to 184 atoms): 109 to 239 s each on 16 vCPUs (AMD EPYC, Intel Xeon).", "RPBE single point on a slab in our DFT code, with a search for lower electronic states, 4 runs (176 to 184 atoms): 55 to 192 s each on 16 vCPUs (AMD EPYC, Intel Xeon).", "rev-vdW-DF2 force constants of an adsorbate by finite differences in our DFT code, 2 runs (184 atoms): 1,547 to 1,824 s each on 16 vCPUs (Intel Xeon).", "rev-vdW-DF2 relaxation with a molecule's height held in our DFT code, with the learned potential PET-MAD choosing the steps, 2 runs (184 atoms): 106 to 401 s each on 16 vCPUs (AMD EPYC, Intel Xeon)."]}